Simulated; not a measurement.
{"material": "amorphous Ga₀.₈Zr₀.₂O₁.₆ on SiGe₃", "family": "amorphous insulators on silicon, germanium and other cubic channels", "design": {"channel": "SiGe3", "host": "Ga", "guest": "Zr", "share": 0.2, "nitrogen": 0}, "what": "one cell of amorphous Ga₀.₈Zr₀.₂O₁.₆", "formula": "Ga36Zr9O72", "method": "Quenched from the melt with the learned potential PET-MAD, which also gave the vibrations, and relaxed with its cell in r²SCAN (our DFT code). The gap with vibrations is from one snapshot, so its difference from the gap at rest is noisy. A gap is at Γ. It passes over one filled level for every 20 anions, and up to as many empty ones that are spread over fewer than ten atoms. The optical permittivity is from r²SCAN in VASP.", "check_against_measurements": {"summary": "This method failed its check, against internal photoemission from one group on 12 channels and photoemission from seven groups on silicon. Between channels, a change in the insulator's conduction edge over the channel's valence edge was 0.68 eV off (root mean square), where 0.5 was allowed and predicting no change gives 0.70. A change of insulator was 0.69 eV off for electrons, against 0.64, and 0.87 for holes, against 0.92. Without silica, both were about twice as far off as predicting no change. Against internal photoemission, the conduction edges of insulators other than silica lay 0.5 eV too low on silicon, on average, and 0.5 eV too high on germanium. Barriers for holes were 0.7 eV too high on average, and Al₂O₃'s and HfO₂'s on silicon 0.9 to 2.3 eV too high. Nine of the alloy channels weren't compared, SiGe among them. The channel's gap, which the barrier for electrons subtracts, is unchecked, as are the density, the permittivity and the bonds.", "properties": {}}, "caveats": ["By our own rule, a cell is partly crystallised if its cations' strongest Bragg peak is over half a perfect crystal's. Glassy ones have 0.15 to 0.4 of it, and some lie between.", "The hybrid's gaps of these glasses can miss those of real films by about 2 eV either way. Silica's is 9.9 eV against a measured 8.9 (Afanas'ev and Stesmans, 2000)."], "quench_ps": 13.8, "partly_crystallised": false, "density_g_cm3": 5.088, "optical_permittivity_zz": 3.644, "gap_ev": {"r2scan": 2.971, "hse06": 4.073, "dielectric_dependent_pbe0": 5.053, "dielectric_dependent_pbe0_with_vibrations": 4.881}, "cations": {"Ga": {"anions_around": 4.472, "median_bond_angstrom": 1.89}, "Zr": {"anions_around": 6.667, "median_bond_angstrom": 2.121}}, "largest_force_left_ev_angstrom": 0.063, "structure_from_learned_potential": {"lattice_angstrom": [[11.381, 0.0, 0.0], [0.0, 11.381, 0.0], [0.0, 0.0, 11.381]], "sites_fractional": [["O", 0.4813, 0.5169, 0.9007], ["O", 0.7807, 0.7605, 0.7863], ["O", 0.6106, 0.3605, 0.7395], ["O", 0.105, 0.7614, 0.4248], ["Ga", 0.9879, 0.2537, 0.7785], ["O", 0.1115, 0.4036, 0.1533], ["O", 0.5789, 0.3264, 0.2817], ["Ga", 0.4521, 0.2687, 0.6775], ["Ga", 0.9713, 0.3907, 0.2485], ["Ga", 0.1994, 0.5374, 0.1511], ["O", 0.9199, 0.7426, 0.9859], ["Ga", 0.8346, 0.3524, 0.9597], ["Ga", 0.6961, 0.0331, 0.9862], ["O", 0.5824, 0.5106, 0.136], ["Ga", 0.4804, 0.721, 0.5995], ["O", 0.7733, 0.6737, 0.1643], ["Ga", 0.0712, 0.5196, 0.7062], ["Ga", 0.5888, 0.257, 0.1356], ["Ga", 0.1121, 0.5762, 0.4268], ["Ga", 0.9444, 0.0159, 0.6652], ["O", 0.0238, 0.5829, 0.5654], ["O", 0.9728, 0.6283, 0.7823], ["O", 0.738, 0.5321, 0.3389], ["O", 0.7558, 0.1856, 0.384], ["Ga", 0.9037, 0.8556, 0.0987], ["Ga", 0.3592, 0.9014, 0.0435], ["O", 0.3079, 0.0293, 0.9439], ["O", 0.1852, 0.5605, 0.8292], ["O", 0.7779, 0.5207, 0.9474], ["O", 0.5313, 0.79, 0.7344], ["O", 0.9907, 0.9855, 0.0623], ["Ga", 0.2472, 0.8105, 0.49], ["O", 0.2246, 0.4606, 0.5001], ["Zr", 0.9453, 0.8895, 0.4182], ["Zr", 0.9272, 0.1885, 0.433], ["O", 0.1138, 0.9733, 0.3117], ["Ga", 0.5313, 0.8, 0.8912], ["Ga", 0.0364, 0.0756, 0.1976], ["O", 0.4532, 0.2638, 0.8668], ["O", 0.964, 0.7975, 0.2406], ["O", 0.6513, 0.8638, 0.2919], ["O", 0.0245, 0.0973, 0.779], ["O", 0.3299, 0.3856, 0.7027], ["O", 0.7764, 0.9562, 0.4442], ["O", 0.8789, 0.1999, 0.611], ["Ga", 0.4251, 0.0721, 0.2429], ["Zr", 0.1565, 0.7871, 0.2392], ["O", 0.9919, 0.5513, 0.3039], ["O", 0.2437, 0.9603, 0.5441], ["O", 0.4698, 0.9576, 0.1403], ["O", 0.1512, 0.132, 0.0879], ["O", 0.5403, 0.7304, 0.4473], ["Zr", 0.3135, 0.4458, 0.8692], ["Ga", 0.1753, 0.068, 0.4359], ["Zr", 0.7231, 0.0292, 0.2779], ["O", 0.8397, 0.3295, 0.794], ["Zr", 0.0822, 0.7042, 0.9124], ["O", 0.6646, 0.3347, 0.0115], ["O", 0.747, 0.1484, 0.8914], ["O", 0.9302, 0.3701, 0.4163], ["O", 0.3335, 0.0919, 0.3753], ["Ga", 0.3904, 0.0408, 0.5344], ["Ga", 0.4663, 0.6067, 0.0517], ["O", 0.1251, 0.8621, 0.8825], ["Ga", 0.6818, 0.8821, 0.7249], ["O", 0.3977, 0.7609, 0.9687], ["O", 0.0061, 0.0385, 0.5054], ["O", 0.4427, 0.5399, 0.3592], ["O", 0.0908, 0.3569, 0.7], ["O", 0.8658, 0.725, 0.4419], ["O", 0.7076, 0.7901, 0.5913], ["O", 0.9911, 0.2982, 0.9468], ["O", 0.4996, 0.5555, 0.6143], ["O", 0.9981, 0.2253, 0.2593], ["Ga", 0.1148, 0.2827, 0.0463], ["Ga", 0.5829, 0.4875, 0.2988], ["Ga", 0.6384, 0.8633, 0.4626], ["Ga", 0.5701, 0.3813, 0.8933], ["O", 0.9573, 0.8584, 0.6135], ["O", 0.4917, 0.7122, 0.1799], ["Ga", 0.7854, 0.6785, 0.9192], ["Ga", 0.4324, 0.705, 0.3307], ["O", 0.6329, 0.7161, 0.9904], ["Ga", 0.6412, 0.7827, 0.152], ["O", 0.5819, 0.1716, 0.6206], ["Ga", 0.8115, 0.46, 0.4675], ["O", 0.3234, 0.6947, 0.5654], ["O", 0.1309, 0.672, 0.0843], ["O", 0.8515, 0.4018, 0.133], ["Ga", 0.6365, 0.4761, 0.6295], ["Zr", 0.7366, 0.1905, 0.7204], ["O", 0.3153, 0.816, 0.335], ["Ga", 0.3591, 0.1796, 0.9747], ["O", 0.7821, 0.543, 0.6069], ["O", 0.7502, 0.9132, 0.0952], ["Zr", 0.8707, 0.7054, 0.6304], ["O", 0.7783, 0.0119, 0.6998], ["O", 0.454, 0.3376, 0.5114], ["O", 0.3326, 0.1692, 0.6232], ["O", 0.2463, 0.3017, 0.9515], ["Ga", 0.7418, 0.5196, 0.1085], ["O", 0.2166, 0.6118, 0.2932], ["O", 0.6112, 0.9422, 0.8795], ["O", 0.3264, 0.5181, 0.0553], ["Ga", 0.1401, 0.9917, 0.9818], ["O", 0.2133, 0.8935, 0.1092], ["Ga", 0.8638, 0.6537, 0.299], ["Ga", 0.2125, 0.3074, 0.5857], ["O", 0.4332, 0.1989, 0.1215], ["O", 0.6827, 0.3721, 0.5106], ["O", 0.1295, 0.2187, 0.4779], ["Zr", 0.5896, 0.2339, 0.4439], ["O", 0.9022, 0.0282, 0.2878], ["O", 0.511, 0.9397, 0.543], ["O", 0.6771, 0.1226, 0.125], ["O", 0.5588, 0.0932, 0.3347], ["Ga", 0.386, 0.488, 0.5086]]}, "structure_after_r2scan": {"lattice_angstrom": [[11.534, 0.22, -0.31], [0.22, 11.401, -0.108], [-0.31, -0.108, 11.14]], "sites_fractional": [["O", 0.4738, 0.5131, 0.9044], ["O", 0.7824, 0.7668, 0.791], ["O", 0.6105, 0.3578, 0.7503], ["O", 0.1085, 0.7641, 0.4347], ["Ga", 0.9936, 0.2539, 0.7667], ["O", 0.123, 0.3956, 0.1673], ["O", 0.578, 0.3328, 0.2892], ["Ga", 0.4566, 0.2738, 0.6769], ["Ga", 0.9793, 0.3865, 0.2519], ["Ga", 0.2005, 0.5325, 0.1574], ["O", 0.9165, 0.7377, 0.9925], ["Ga", 0.8692, 0.3901, 0.9482], ["Ga", 0.6876, 0.0371, 0.9855], ["O", 0.5747, 0.5266, 0.1428], ["Ga", 0.4984, 0.7117, 0.5937], ["O", 0.7653, 0.662, 0.1652], ["Ga", 0.0702, 0.5151, 0.709], ["Ga", 0.577, 0.2585, 0.1414], ["Ga", 0.1134, 0.5801, 0.4306], ["Ga", 0.9448, 0.0136, 0.671], ["O", 0.0268, 0.5849, 0.568], ["O", 0.9662, 0.6173, 0.7883], ["O", 0.737, 0.5214, 0.3472], ["O", 0.7599, 0.1808, 0.3911], ["Ga", 0.9013, 0.8611, 0.0977], ["Ga", 0.3364, 0.9031, 0.0324], ["O", 0.2897, 0.0316, 0.9302], ["O", 0.1832, 0.5633, 0.8304], ["O", 0.7655, 0.5242, 0.9394], ["O", 0.5367, 0.7888, 0.7306], ["O", 0.9784, 0.9876, 0.0513], ["Ga", 0.2546, 0.806, 0.4949], ["O", 0.227, 0.4571, 0.493], ["Zr", 0.9483, 0.8839, 0.4214], ["Zr", 0.9348, 0.1786, 0.4289], ["O", 0.1165, 0.9754, 0.3056], ["Ga", 0.5226, 0.8107, 0.8879], ["Ga", 0.033, 0.0735, 0.1879], ["O", 0.4548, 0.2578, 0.8664], ["O", 0.9643, 0.7985, 0.2414], ["O", 0.6448, 0.8697, 0.286], ["O", 0.0311, 0.0926, 0.8033], ["O", 0.3333, 0.3919, 0.7001], ["O", 0.7804, 0.9506, 0.4425], ["O", 0.8992, 0.184, 0.6281], ["Ga", 0.4244, 0.0722, 0.2401], ["Zr", 0.1529, 0.7886, 0.2365], ["O", 0.9912, 0.5448, 0.3082], ["O", 0.261, 0.9583, 0.5472], ["O", 0.4531, 0.9619, 0.1264], ["O", 0.1337, 0.131, 0.0729], ["O", 0.5439, 0.7338, 0.4396], ["Zr", 0.3109, 0.4449, 0.8721], ["Ga", 0.1847, 0.0619, 0.4334], ["Zr", 0.7248, 0.0284, 0.2771], ["O", 0.8436, 0.3266, 0.7952], ["Zr", 0.075, 0.7061, 0.9142], ["O", 0.6548, 0.3474, 0.0367], ["O", 0.7219, 0.1554, 0.8906], ["O", 0.9322, 0.3609, 0.4202], ["O", 0.3375, 0.0876, 0.3746], ["Ga", 0.401, 0.0418, 0.5351], ["Ga", 0.4534, 0.6134, 0.0481], ["O", 0.1071, 0.8621, 0.8722], ["Ga", 0.6781, 0.8873, 0.7237], ["O", 0.3912, 0.765, 0.9536], ["O", 0.0146, 0.0289, 0.5122], ["O", 0.4389, 0.5438, 0.358], ["O", 0.0954, 0.3525, 0.6925], ["O", 0.867, 0.7233, 0.4415], ["O", 0.7091, 0.7902, 0.5895], ["O", 0.0188, 0.3335, 0.9293], ["O", 0.5183, 0.5509, 0.611], ["O", 0.9936, 0.2215, 0.2558], ["Ga", 0.1276, 0.2864, 0.0449], ["Ga", 0.5797, 0.4937, 0.3041], ["Ga", 0.6408, 0.8651, 0.4573], ["Ga", 0.5662, 0.3744, 0.903], ["O", 0.9562, 0.8551, 0.622], ["O", 0.4812, 0.7241, 0.1741], ["Ga", 0.778, 0.6844, 0.9252], ["Ga", 0.4282, 0.7068, 0.3254], ["O", 0.6288, 0.7244, 0.9875], ["Ga", 0.6361, 0.7758, 0.1525], ["O", 0.5822, 0.1701, 0.6219], ["Ga", 0.8138, 0.4469, 0.4774], ["O", 0.3398, 0.6827, 0.5581], ["O", 0.1255, 0.663, 0.0852], ["O", 0.8665, 0.4124, 0.1206], ["Ga", 0.6518, 0.4682, 0.6448], ["Zr", 0.7375, 0.1904, 0.7231], ["O", 0.311, 0.8165, 0.3378], ["Ga", 0.3606, 0.1716, 0.9655], ["O", 0.7868, 0.5415, 0.6133], ["O", 0.7486, 0.9167, 0.0965], ["Zr", 0.8692, 0.7056, 0.634], ["O", 0.7815, 0.0117, 0.7073], ["O", 0.4629, 0.3444, 0.5116], ["O", 0.3391, 0.1758, 0.6172], ["O", 0.2531, 0.3005, 0.9517], ["Ga", 0.7263, 0.5031, 0.1028], ["O", 0.2119, 0.6141, 0.2997], ["O", 0.6026, 0.9484, 0.8744], ["O", 0.3227, 0.5204, 0.0594], ["Ga", 0.1081, 0.0132, 0.9405], ["O", 0.2036, 0.8796, 0.1033], ["Ga", 0.8587, 0.6417, 0.3017], ["Ga", 0.217, 0.3085, 0.5786], ["O", 0.4264, 0.2008, 0.1221], ["O", 0.7057, 0.3504, 0.5389], ["O", 0.13, 0.2105, 0.476], ["Zr", 0.5948, 0.2357, 0.4469], ["O", 0.904, 0.03, 0.2898], ["O", 0.5289, 0.9481, 0.5482], ["O", 0.6658, 0.1236, 0.1264], ["O", 0.5603, 0.0964, 0.3339], ["Ga", 0.3859, 0.4951, 0.5103]]}, "run_times": ["r²SCAN and HSE06 on the channel's crystal in our DFT code (8 atoms): 227 s on 16 vCPUs (AMD EPYC).", "melt, quench and vibrations of the glass with PET-MAD, 6 runs (117 atoms): 2,547 to 2,969 s each on 4 vCPUs (AMD EPYC).", "r²SCAN relaxation of the glass in our DFT code, 6 runs (117 atoms): 190 to 483 s each on 16 vCPUs (AMD EPYC, Intel Xeon).", "levels of the glass in our DFT code, once with HSE06 and twice with dielectric-dependent PBE0, 6 runs (117 atoms): 322 to 690 s each on 16 vCPUs (AMD EPYC, Intel Xeon).", "melt and quench of the insulator on the channel with PET-MAD, 10 runs (247 atoms): 619 to 1,587 s each on 16 vCPUs (AMD EPYC, Intel Xeon).", "r²SCAN relaxation of the stack in our DFT code, 10 runs (247 atoms): 268 to 1,060 s each on 16 vCPUs (Intel Xeon)."]}